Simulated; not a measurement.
{"formula": "Sr3Al8", "space_group": "Immm", "property": "orbital make-up of the electronic states", "method": {"name": "r²SCAN, with Löwdin's projections of the states", "program": "our DFT code", "known_error": "In our tests on 61 crystals, our DFT code and VASP agreed within 0.05 eV on a centre and 1 point on a share nine times in ten, but another choice of orbitals often changes a share by 10 to 60% of itself, and typically moves a centre by 0.1 eV, or by 0.3 for an early metal's d and 0.7 for a metal's p."}, "notes": ["Our DFT code projects the states on free atoms' orbitals, made orthogonal by Löwdin's method, and our own script averages over energy, so counts and shares are approximate.", "A shell's centre is the mean energy of the middle 80% of its filled states, over all its element's atoms, and its marks are the means around their 10% and 90% points. Its count includes its share of the bonds, so a formally empty shell has one too.", "Energies are from the Fermi level, and states are counted down to −17 eV. A shell may have gaps between its marks, so its centre is a mean and needn't be a level. Weight in a distant band can pull a mark far out, and the centre too.", "Densities of states are of both spins, and are converged to about 5%, except beside narrow peaks and in dips. Those at the Fermi level are averaged over about 0.1 eV, so beside a steep edge they take in its tail.", "The rest of the states lies in shells that aren't named, such as most elements' outer s, or in no orbital, as between the atoms. Most metals' empty p shells aren't projected on, so their neighbours' counts and shares take in part of that weight.", "The empty d shell of Sr is projected on for the shares, and not for the counts.", "The d shell of Sr is wide enough to take in part of the neighbours' states, so its weight at the Fermi level can be too high."], "structure": {"cell": {"a": 4.46, "b": 4.542, "c": 27.086}, "sites": [["Sr", "2a", 0, 0, 0], ["Sr", "4j", 0.5, 0, 0.3509], ["Al", "4i", 0, 0, 0.2507], ["Al", "4i", 0, 0, 0.4512], ["Al", "4j", 0.5, 0, 0.0964], ["Al", "4j", 0.5, 0, 0.1938]], "relaxed_in": "r²SCAN", "starting_structure": "a calculated one from the Open Quantum Materials Database"}, "values": {"filled_shells": {"Al 3p": {"electrons_per_atom": 2.5, "centre_eV": -2.44, "lower_mark_eV": -6.1, "upper_mark_eV": -0.5}}, "states_at_the_fermi_level_per_eV_per_atom": 0.41, "mean_states_per_eV_per_atom_in_ranges_from_the_fermi_level": {"−1.5 to 0 eV": 0.49, "−0.3 to 0 eV": 0.39, "0 to 0.3 eV": 0.4, "0 to 1.5 eV": 0.38}, "shares_at_the_fermi_level_percent": {"Al 3p": 60, "Sr 4d": 32, "the rest": 8}, "states_at_the_fermi_level_per_eV_per_atom_of_its_element": {"Sr 4d": 0.48, "Al 3p": 0.34}}, "ground_state": {"method": "r²SCAN", "program": "our DFT code", "energy_above_hull_meV_per_atom": 19, "magnetic_order": "none"}, "notes_on_the_results": {"notes": ["Within 1.5 eV of the Fermi level the density of states, per eV and atom and averaged over about 0.1 eV, is highest (0.59) at the lower end of that range. Within 1.5 eV of the Fermi level it is lowest (0.27) at +0.95 eV."]}, "run_times": {"this_property": ["Our DFT code, r²SCAN single point with density of states, 2 runs (11 atoms, 8×8×8 k-mesh, 15×15×15 k-mesh for the density of states): 41 s each on 16 vCPUs (AMD EPYC).", "Of these, the runs added for the analysis of the shells (methods run: r²SCAN) used 11 vCPU-minutes.", "Of these, the runs added for the analysis of the Fermi level (methods run: r²SCAN) used 11 vCPU-minutes.", "A calculation may also rest on runs that weren't added for it."]}}